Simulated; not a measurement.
{"formula": "KSbI4", "space_group": "C2/m", "property": "relaxed structure and formation energy", "method": {"name": "r²SCAN+rVV10", "program": "our DFT code", "known_error": "On layered crystals in our tests, it missed measured formation enthalpies by 0.08 eV per atom and volumes by 1.9% on average. Its competing phases and elements may have used any of our builds. Put on one zero, their energies agreed within 0.13 meV per atom in nine of ten, but about one magnetic run in fifty ended in another state."}, "notes": ["A learned potential took the relaxation's first steps, and DFT finished it. No distortion of lower symmetry was looked for, except any that an order of spins or orbitals brings, so the crystal may be unstable against one.", "The values with spin–orbit coupling rest on a further run, with no atom moved. All the others leave it out. In our tests on six compounds, our DFT code and VASP differed by 0.01 eV per atom on average in the coupling's effect on the formation energy.", "The hull is built from a list of measured and predicted phases of these elements, in the same method. Most of those were relaxed by a learned potential and then loosely by DFT, which in a few left the potential's cell as it was.", "A label such as I1 counts that element's sites, in the structure's order.", "The formation energy is relative to bcc K, rhombohedral Sb and solid I₂.", "Our list of phases has no other structure of this formula, so none was compared.", "The gap of a halide in r²SCAN+rVV10 is typically 25 to 35% too narrow, by our tests.", "With spin–orbit coupling a gap in r²SCAN+rVV10 is usually too narrow, so it needn't be nearer the real one than the gap without."], "values": {"formation_energy_eV_per_atom": -0.773, "energy_above_hull_meV_per_atom": 47, "cohesive_energy_eV_per_atom": 2.36, "band_gap_eV": 1.68, "gap_is_direct": false, "least_direct_gap_eV": 1.84, "density_g_per_cm3": 4.35, "volume_Å3_per_atom": 42.54, "magnetic_order": "none", "formation_energy_with_spin_orbit_eV_per_atom": -0.758, "band_gap_with_spin_orbit_eV": 1.43, "least_direct_gap_with_spin_orbit_eV": 1.51, "dimensions_of_bonding": 2, "is_polar": false, "nearest_neighbours_Å": {"Sb–I": 3.01, "K–I": 3.46}, "neighbours": {"K": "6 I (4 at 3.46 and 2 at 3.50 Å) [KI₆ octahedron, angles 77 to 103°]", "Sb": "6 I (2 at 3.01 and 4 at 3.07 Å) [SbI₆ octahedron]", "I1": "2 Sb at 3.07 Å (92° apart) and 1 K at 3.50 Å", "I2": "1 Sb at 3.01 Å and 2 K at 3.46 Å"}, "lowest_mixture_of_other_formulas": [{"formula": "K3Sb2I9", "space_group": "P2_1/c", "share_of_atoms": 0.778, "formation_energy_eV_per_atom": -0.95, "structure_is_by_analogy": true}, {"formula": "SbI3", "space_group": "R-3", "share_of_atoms": 0.222, "formation_energy_eV_per_atom": -0.367, "structure_is_from": "the Materials Project"}], "energy_above_that_mixture_meV_per_atom": 47}, "structure": {"cell": {"a": 13.803, "b": 4.432, "c": 8.592, "beta": 103.79}, "sites": [["K", "2a", 0, 0, 0], ["Sb", "2d", 0, 0.5, 0.5], ["I", "4i", 0.1283, 0, 0.404], ["I", "4i", 0.3623, 0, 0.17]], "relaxed_in": "r²SCAN+rVV10", "before_relaxation": {"source": "a calculated one from the Alexandria database", "space_group": "C2/m", "cell": {"a": 14.767, "b": 4.537, "c": 8.842, "beta": 103.13}, "sites": [["K", "2a", 0, 0, 0], ["Sb", "2d", 0, 0.5, 0.5], ["I", "4i", 0.1213, 0, 0.4095], ["I", "4i", 0.375, 0, 0.1772]]}}, "notes_on_the_results": {"notes": ["Through its 6 I, Sb shares edges with 2 Sb. That count leaves out K.", "The strongest bonds, judged by their lengths, form layers, and the shortest contact between those is I–I at 4.03 Å.", "The relaxed crystal is itself among the listed phases, one from Alexandria.", "No moments survive from a start with parallel spins.", "The band gap is indirect, from a point near k = (0.01, 0.22, −0.5) to a point near k = (0.5, 0, −0.03). The least direct gap lies at a point near k = (0.67, 0, 0.15). Here k is in the reciprocal axes of the conventional cell."]}, "run_times": {"relaxation_and_ground_state": ["The learned potential PET-MAD, first guess at the structure, which DFT may not use (6 atoms): 9 s on 4 vCPUs (AMD EPYC).", "Our DFT code, r²SCAN+rVV10 single point, 2 runs (6 atoms): 10 s (24 k-points) and 18 s (36 k-points, spin-polarised) on 4 vCPUs (Intel Xeon).", "Our DFT code, r²SCAN+rVV10 relaxation (6 atoms, 36 k-points, 6 steps): 25 s on 4 vCPUs (Intel Xeon).", "Our DFT code, r²SCAN+rVV10 relaxation (6 atoms, 200 k-points, 4 steps): 17 s on 16 vCPUs (Intel Xeon).", "Our DFT code, r²SCAN+rVV10 single point with band energies (6 atoms, 36 k-points, bands at 102 k-points): 16 s on 16 vCPUs (Intel Xeon).", "Our DFT code, r²SCAN+rVV10 single point with band energies, 3 runs (6 atoms, 36 k-points): from 8 s (bands at 64 k-points) to 15 s (bands at 20 k-points) on 4 vCPUs, summing to 33 s.", "Our DFT code, r²SCAN+rVV10+SOC single point with band energies, 2 runs (6 atoms, 24 k-points): 9 s (bands at 14 k-points) and 10 s (with a search for the band edges over many further k-points) on 16 vCPUs (Intel Xeon).", "Together these used 20 vCPU-minutes."]}}